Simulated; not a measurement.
{"formula": "MoO3", "space_group": "P2_1/m", "property": "Raman spectrum", "method": {"name": "harmonic modes at Γ, from force constants by displacements in r²SCAN+rVV10, and Born charges and Raman tensors by perturbation theory in r²SCAN, with Placzek's formula for a powder's areas at 532 nm and 300 K, off resonance", "program": "The DFT code, with our own scripts for the modes, their symmetries and their areas", "known_error": "In our tests on 40 insulators, half of 110 measured Raman lines were met within 1.4%, and nine in ten within 7%; the line of largest area was the one that is measured strongest in 8 of 10 crystals (whose spectra we took from memory), and no efficiency was set against a measured one."}, "notes": ["Strongest means of largest area. Widths aren't calculated, and a narrow line may stand taller.", "Only a few kinds of bond are examined in naming a mode's motion, so it may also stretch others.", "The remaining notes are on the crystal's structure and ground state.", "The gap in r²SCAN+rVV10 is typically 20 to 30% too narrow, by our tests."], "caution": "The crystal's structure or ground state is in some doubt; see the notes after the results.", "values": {"lines_allowed_by_symmetry": 12, "strongest_line_cm-1": 785, "strongest_line_percent_of_area": 49, "strongest_line_efficiency_1e-9_per_cm_per_sr": 4100, "total_efficiency_1e-9_per_cm_per_sr": 8400, "lines": [{"frequency_cm-1": 99, "symmetry": "Ag", "area_percent_of_strongest": 8, "kinetic_energy_and_motion": "Mo 77%, O 23%"}, {"frequency_cm-1": 126, "symmetry": "Bg", "area_percent_of_strongest": 8, "kinetic_energy_and_motion": "Mo 86%"}, {"frequency_cm-1": 154, "symmetry": "Ag", "area_percent_of_strongest": 6, "kinetic_energy_and_motion": "Mo 70%, O 30%"}, {"frequency_cm-1": 252, "symmetry": "Bg", "area_percent_of_strongest": 14, "kinetic_energy_and_motion": "O 98%"}, {"frequency_cm-1": 258, "symmetry": "Ag", "area_percent_of_strongest": 2, "kinetic_energy_and_motion": "O 98%"}, {"frequency_cm-1": 296, "symmetry": "Bg", "area_percent_of_strongest": 16, "kinetic_energy_and_motion": "O 90%"}, {"frequency_cm-1": 338, "symmetry": "Ag", "area_percent_of_strongest": 11, "kinetic_energy_and_motion": "O 91%"}, {"frequency_cm-1": 375, "symmetry": "Ag", "area_percent_of_strongest": 6, "kinetic_energy_and_motion": "O 92%"}, {"frequency_cm-1": 466, "symmetry": "Ag", "area_percent_of_strongest": 3, "kinetic_energy_and_motion": "O 91%"}, {"frequency_cm-1": 644, "symmetry": "Bg", "area_percent_of_strongest": 12, "kinetic_energy_and_motion": "O 98%; stretches Mo–O"}, {"frequency_cm-1": 785, "symmetry": "Ag", "area_percent_of_strongest": 100, "kinetic_energy_and_motion": "O 90%; stretches Mo–O"}, {"frequency_cm-1": 1047, "symmetry": "Ag", "area_percent_of_strongest": 18, "kinetic_energy_and_motion": "O 85%; stretches Mo–O"}], "optical_modes_by_where_symmetry_allows_them": {"Raman": "8Ag + 4Bg", "infrared": "3Au + 6Bu"}, "mean_electronic_permittivity": 5.07}, "measured": ["Measured on MoO3 (Pnma): electronic permittivity 5.7.", "Measured on MoO3 (Pnma): electronic permittivity 5.31."], "structure": {"cell": {"a": 3.906, "b": 3.677, "c": 7.076, "beta": 103.56}, "sites": [["Mo", "2e", 0.1672, 0.25, 0.2102], ["O", "2e", 0.2275, 0.25, 0.4517], ["O", "2e", 0.5961, 0.25, 0.1778], ["O", "2e", 0.9438, 0.25, 0.8674]], "relaxed_in": "r²SCAN+rVV10", "starting_structure": "a calculated one from the Materials Project"}, "ground_state": {"method": "r²SCAN+rVV10", "program": "dft", "energy_above_hull_meV_per_atom": 24, "magnetic_order": "none"}, "notes_on_the_results": {"notes": ["In the vibration at 785 cm⁻¹, with the largest move of an atom taken as 0.1 Å, the first-order changes of length include −0.01 to +0.11 Å for Mo–O (1.67 to 1.94 Å long, and changing most at 1.74).", "A separate calculation of its harmonic spectrum, by frozen waves, found no imaginary mode at its own wavevectors.", "The remaining notes are on the crystal's structure and ground state.", "The crystal lies 24 meV per atom above another structure of this formula, in space group P2_1/c."]}, "run_times": {"this_property": ["r²SCAN+rVV10 finite-difference Γ-point phonons with their ground state (8 atoms, 90 k-points): 1.7 min on 4 vCPUs (Intel Xeon Platinum 8488C).", "r²SCAN DFPT permittivity and Born charges with their ground state (8 atoms, 90 k-points, further k-points of its own for the field's response): 7 s on 16 vCPUs (AMD EPYC).", "r²SCAN DFPT Raman tensors and χ⁽²⁾ with their ground state (8 atoms, 60 k-points, 108-point k-mesh for the density and further k-points of its own for the field's response): 35 s on 16 vCPUs (AMD EPYC).", "Together these used 18 vCPU-minutes."]}}